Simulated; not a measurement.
{"formula": "Hf3ZrC2Se2", "space_group": "P3m1", "property": "orbital make-up of the electronic states", "method": {"name": "r²SCAN, with Löwdin's projections of the states", "program": "our DFT code", "known_error": "In our tests on 61 crystals, our DFT code and VASP agreed within 0.05 eV on a centre and 1 point on a share nine times in ten, but another choice of orbitals often changes a share by 10 to 60% of itself, and typically moves a centre by 0.1 eV, or by 0.3 for an early metal's d and 0.7 for a metal's p."}, "notes": ["Our DFT code projects the states on free atoms' orbitals, made orthogonal by Löwdin's method, and our own script averages over energy, so counts and shares are approximate.", "A shell's centre is the mean energy of the middle 80% of its filled states, over all its element's atoms, and its marks are the means around their 10% and 90% points. Its count includes its share of the bonds, so a formally empty shell has one too.", "Energies are from the Fermi level, and states are counted down to −17 eV. A shell may have gaps between its marks, so its centre is a mean and needn't be a level. Weight in a distant band can pull a mark far out, and the centre too.", "Densities of states are of both spins, and are converged to about 5%, except beside narrow peaks and in dips. Those at the Fermi level are averaged over about 0.1 eV, so beside a steep edge they take in its tail.", "The rest of the states lies in shells that aren't named, such as most elements' outer s, or in no orbital, as between the atoms. Most metals' empty p shells aren't projected on, so their neighbours' counts and shares take in part of that weight.", "These states are calculated without spin–orbit coupling, which would split Hf 5d and Se 4p."], "values": {"filled_shells": {"Hf 5d": {"electrons_per_atom": 3.0, "centre_eV": null, "lower_mark_eV": null, "upper_mark_eV": -0.9}, "Zr 4d": {"electrons_per_atom": 3.0, "centre_eV": -3.5, "lower_mark_eV": null, "upper_mark_eV": -0.8}, "C 2p": {"electrons_per_atom": 3.4, "centre_eV": -3.93, "lower_mark_eV": -5.6, "upper_mark_eV": -3.0}, "Se 4p": {"electrons_per_atom": 4.5, "centre_eV": -5.04, "lower_mark_eV": -6.9, "upper_mark_eV": -2.8}}, "states_at_the_fermi_level_per_eV_per_atom": 0.16, "mean_states_per_eV_per_atom_in_ranges_from_the_fermi_level": {"−1.5 to 0 eV": 0.25, "−0.3 to 0 eV": 0.14, "0 to 0.3 eV": 0.21, "0 to 1.5 eV": 0.34}, "shares_at_the_fermi_level_percent": {"Hf 5d": 61, "Zr 4d": 27, "C 2p": 4, "Se 4p": 3, "the rest": 4}, "states_at_the_fermi_level_per_eV_per_atom_of_its_element": {"Hf 5d": 0.26, "Zr 4d": 0.34, "C 2p": 0.028, "Se 4p": 0.022}}, "structure": {"cell": {"a": 3.446, "c": 12.454}, "sites": [["Hf", "1a", 0, 0, 0], ["Hf", "1a", 0, 0, 0.3095], ["Hf", "1b", "1/3", "2/3", 0.4981], ["Zr", "1b", "1/3", "2/3", 0.8092], ["C", "1c", "2/3", "1/3", 0.4035], ["C", "1c", "2/3", "1/3", 0.9089], ["Se", "1a", 0, 0, 0.6513], ["Se", "1b", "1/3", "2/3", 0.1551]], "relaxed_in": "r²SCAN", "starting_structure": "a calculated one from the Open Quantum Materials Database"}, "ground_state": {"method": "r²SCAN", "program": "our DFT code", "energy_above_hull_meV_per_atom": 0, "magnetic_order": "none"}, "notes_on_the_results": {"notes": ["Part of Hf 5d lies far down, among the s bands, which pull its lower mark down to −10.4 eV, and can pull its centre too, which comes out at −4.06 eV, so neither is given as a value.", "Part of Zr 4d lies far down, among the s bands, which pull its lower mark down to −9.0 eV, so that isn't given as a value.", "Within 1.5 eV of the Fermi level the density of states, per eV and atom and averaged over about 0.1 eV, is highest (0.42) at +0.55 eV. Within 1.5 eV of the Fermi level it is lowest (0.13) at −0.25 eV."]}, "run_times": {"this_property": ["Our DFT code, r²SCAN single point with density of states (8 atoms, 432 k-points, 2,904-point k-mesh for the density of states): 31 s on 16 vCPUs (AMD EPYC)."]}}